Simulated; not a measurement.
{"formula": "Hg2CdZnS4", "space_group": "I-42m", "property": "point defect", "of": {"defect": "interstitial H"}, "method": {"name": "r²SCAN supercell at one k-point, searched from several starting structures in PBEsol, corrected for its size, and set against HSE06's band edges", "program": "VASP 6.6.1, with our DFT code for the band edges and the permittivity, and pydefect 0.10.1 for the correction", "known_error": "Hydrogen's levels were 0.07 eV from measured ones on average in eight semiconductors; formation energies were 0.5 eV off for Schottky and Frenkel pairs, nearly all in halides, and a like calculation of neutral oxygen vacancies was 0.8 eV off."}, "notes": ["Charges from +1 to −1 were calculated, in a supercell of 48 atoms whose images lie 10.8 Å apart. There, at one mean-value k-point, away from Γ, VASP relaxed ten defect structures with PBEsol, and then, with r²SCAN, the best at each charge that the defect held. A relaxation stops, often at its first step in the second functional, once it is predicted to gain under 4 meV more in the first or 8 meV in the second, and that gain is counted. One that runs out of steps may have up to 50 meV left. The size correction (after Kumagai and Oba) uses a static permittivity of 12.9 to 16.5 by axis.", "H₂ is taken as no richer than at 1000 K and 1 bar, and all else is at 0 K. Steam and hydrogen's other gaseous compounds are counted only as solids at 0 K, so in a crystal that hydrogen reduces easily the true formation energy is higher.", "Only its likeliest places were calculated, so a lower one may have been missed. Only the nearest neighbours are listed, so longer bonds may be left out."], "caution": "Some of these results are doubtful; see the notes after them.", "structure": {"cell": {"a": 5.783, "c": 11.514}, "sites": [["Hg", "4d", 0, 0.5, 0.25], ["Cd", "2a", 0, 0, 0], ["Zn", "2b", 0, 0, 0.5], ["S", "8i", 0.2349, 0.2349, 0.3835]], "relaxed_in": "r²SCAN", "starting_structure": "a calculated one from the Alexandria database"}, "values": {"host_band_gap_eV": 1.37, "stable_charges": [1, 0], "transition_levels": [{"charges": "+1/0", "above_valence_band_eV": 1.36, "below_conduction_band_eV": 0.01, "kind": "shallow donor"}], "formation_energy_with_fermi_level_at_valence_band_top_eV": {"+1": 0.07, "0": 1.43}, "formation_energy_with_fermi_level_in_mid_gap_eV": 0.75, "growth_for_these_energies": {"favours_the_defect": "most", "chemical_potentials_from_elements_at_0_K_eV": {"H": -0.71}, "in_equilibrium_with": ["H₂ gas at 1000 K and 1 bar"]}}, "ground_state": {"method": "r²SCAN", "program": "our DFT code", "energy_above_hull_meV_per_atom": 24, "magnetic_order": "none"}, "repeats": [{"of": "the study of a defect", "report": ["With r²SCAN, our DFT code recomputed the charge states that are stable or nearly so, on VASP's structures, with its own PAW files and elemental energies. The conditions of growth, the permittivity and HSE06's shift of the band edges weren't recomputed. Our DFT code's orbitals weren't examined, so VASP's runs decide which states count, and which of them move with a band edge. VASP's values are in brackets. Counting from the valence-band top, it has (+1/0) shallow, under 0.01 eV from the conduction-band bottom by a hydrogen-like model (shallow, under 0.01 eV from the conduction-band bottom by a hydrogen-like model). The defect's formation energy in mid-gap is 0.75 eV (0.75 eV), and its cost as H⁺ at the valence-band top is 0.07 eV (0.07 eV). A shallow level comes from our DFT code's own mass, but the search for a deeper state wasn't repeated.", "VASP finds no acceptor level, and the states that our DFT code repeated give none. A shallow level is a hydrogen-like estimate from our DFT code's own mass, and the search for a deeper state wasn't repeated."], "run_times": {"this_calculation": ["Our DFT code, r²SCAN single point, 2 runs (1 k-point): 13 s (48 atoms) and 16 s (49 atoms, charged cell) on 4 vCPUs (AMD EPYC).", "pydefect, finite-size charge corrections: 2 s on 4 vCPUs (AMD EPYC).", "Our DFT code, r²SCAN single point with band energies (8 atoms, 5×5×5 k-mesh, bands at 26 k-points): 11 s on 4 vCPUs (AMD EPYC).", "Together these used 2.8 vCPU-minutes."]}}], "notes_on_the_results": {"notes": ["Aligned by the mean electrostatic potential, HSE06's valence-band top lies 0.37 eV below r²SCAN's, and its conduction-band bottom 0.24 eV above r²SCAN's, whose gap is 0.76 eV with the supercell's settings. These values leave out spin–orbit coupling, which hardly changes the ground state's gap. Unless it is said below, a deep level stays put while those edges move, so its depth changes by that edge's shift.", "The level (+1/0) is shallow: no deeper state of its electron was found by a search that began in PBEsol, and a hydrogen-like model with a calculated band mass of 0.12 free-electron masses binds it by under 0.01 eV.", "At a charge of +1, it has 1 S at 1.32 Å.", "With the Fermi level at the valence-band top, the formation energy is 3.97 eV at a charge of −1. By these runs that charge is never stable, and in a larger cell the defect may not keep it.", "The remaining notes are on the crystal's structure and ground state.", "Without spin–orbit coupling, a narrow gap in r²SCAN of a compound of Sb, Te, Hg or Tl can be too wide as well as too narrow."]}, "run_times": {"this_property": ["Our DFT code, HSE06 single point (8 atoms, 75 k-points): 32 s on 16 vCPUs (AMD EPYC).", "Our DFT code, r²SCAN single point with band energies (8 atoms, 5×5×5 k-mesh, bands at 4 k-points): 8 s on 4 vCPUs (AMD EPYC).", "Our DFT code, r²SCAN DFPT Γ-point phonons, permittivity and Born charges with their ground state (8 atoms, 200 k-points, further k-points of its own for the field's response): 52 s on 16 vCPUs (AMD EPYC).", "pydefect, finite-size charge corrections, 10 runs: 2 s each on 4 vCPUs (AMD EPYC), summing to 20 s.", "Its runs, timed or not, include those on the perfect crystal, and any on an element, but not those behind its hull of competing phases."]}}